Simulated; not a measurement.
{"formula": "Pd6Bi2P", "space_group": "Fm-3m", "property": "relaxed structure and formation energy", "method": {"name": "r²SCAN", "program": "dft", "known_error": "On compounds other than oxides and halides in our tests, it missed measured formation enthalpies by 0.06 eV per atom and volumes by 1.6% on average. Its competing phases and elements may have used any of our builds. Put on one zero, their energies agreed within 0.13 meV per atom in nine of ten, but about one magnetic run in fifty ended in another state."}, "notes": ["A learned potential took the relaxation's first steps, and DFT finished it. No distortion of lower symmetry was looked for, except any that an order of spins or orbitals brings, so the crystal may be unstable against one.", "The values with spin–orbit coupling rest on a further run, with no atom moved. All the others leave it out. In our tests on four compounds of Pb, formation energies lay 0.12 eV per atom below measured enthalpies on average without the coupling, and 0.03 below with it.", "The hull is built from a list of measured and predicted phases of these elements, in the same method. Most of those were relaxed by a learned potential and then loosely by DFT, which in a few left the potential's cell as it was.", "In our tests the cohesive energies of 22 transition metals missed by 0.4 eV per atom on average, and a compound carries its elements' errors in proportion.", "Without spin–orbit coupling, which lowers free atoms of Tl, Pb, Bi and Po, the cohesive energy is too high.", "The states at the Fermi level are averaged over about 0.1 eV.", "Our list of phases has no other structure of this formula, so none was compared."], "values": {"formation_energy_eV_per_atom": -0.32, "energy_above_hull_meV_per_atom": 64, "cohesive_energy_eV_per_atom": 3.94, "band_gap_eV": 0.0, "states_at_fermi_level_per_eV_per_atom": 0.26, "unenhanced_sommerfeld_coefficient_mJ_per_K2_per_mol_of_atoms": 0.61, "density_g_per_cm3": 11.29, "volume_Å3_per_atom": 17.77, "magnetic_order": "none", "formation_energy_with_spin_orbit_eV_per_atom": -0.267, "band_gap_with_spin_orbit_eV": 0.0, "states_at_fermi_level_with_spin_orbit_per_eV_per_atom": 0.3, "dimensions_of_bonding": 3, "is_polar": false, "nearest_neighbours_Å": {"Pd–P": 2.28, "Pd–Bi": 3.05}, "neighbours": {"Pd": "1 P at 2.28 Å, 4 Pd at 2.87 Å and 4 Bi at 3.05 Å", "Bi": "12 Pd at 3.05 Å [cuboctahedron]", "P": "6 Pd at 2.28 Å [PPd₆ octahedron]"}, "lowest_mixture_of_other_formulas": [{"formula": "Pd21Bi2P6", "space_group": "Fm-3m", "share_of_atoms": 0.537, "formation_energy_eV_per_atom": -0.475, "structure_is_from": "Alexandria"}, {"formula": "PdBi", "space_group": "P6_3/mmc", "share_of_atoms": 0.247, "formation_energy_eV_per_atom": -0.298, "structure_is_from": "the Materials Project"}, {"formula": "Pd5Bi2", "space_group": "C2/m", "share_of_atoms": 0.216, "formation_energy_eV_per_atom": -0.256, "structure_is_from": "the Materials Project"}], "energy_above_that_mixture_meV_per_atom": 64}, "structure": {"cell": {"a": 8.617}, "sites": [["Pd", "24e", 0.2645, 0, 0], ["Bi", "8c", 0.25, 0.25, 0.25], ["P", "4a", 0, 0, 0]], "relaxed_in": "r²SCAN", "before_relaxation": {"source": "a calculated one from the Alexandria database", "space_group": "Fm-3m", "cell": {"a": 8.681}, "sites": [["Pd", "24e", 0.2642, 0, 0], ["Bi", "8c", 0.25, 0.25, 0.25], ["P", "4a", 0, 0, 0]]}}, "notes_on_the_results": {"notes": ["The formation energy is relative to fcc Pd (ferromagnetic in r²SCAN, unlike the real metal; the moments lower that metal by about 10 meV per Pd atom), rhombohedral Bi and black P (measured enthalpies usually start from red P or else from white P, which lies higher).", "No lower state came from starting with parallel spins."]}, "run_times": {"relaxation_and_ground_state": ["The learned potential PET-MAD, first guess at the structure, which DFT may not use (9 atoms): 15 s on 4 vCPUs (AMD EPYC).", "r²SCAN single point, 5 runs (9 atoms): from 5 s (6×6×6 k-mesh, spin-polarised, light settings) to 17 s (8×8×8 k-mesh) on 4 vCPUs, summing to 53 s.", "r²SCAN relaxation (9 atoms, 6×6×6 k-mesh, 5 steps): 13 s on 4 vCPUs (Intel Xeon).", "r²SCAN single point with band energies (9 atoms, 7×7×7 k-mesh, bands at 68 k-points): 8 s on 4 vCPUs (AMD EPYC).", "r²SCAN single point with density of states (9 atoms, 5×5×5 k-mesh, 10×10×10 k-mesh for the density of states): 14 s on 4 vCPUs (Intel Xeon).", "r²SCAN+SOC single point with density of states (9 atoms, 5×5×5 k-mesh, 10×10×10 k-mesh for the density of states): 8 s on 16 vCPUs (AMD EPYC).", "Together these used 9.0 vCPU-minutes."]}}